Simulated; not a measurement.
{"formula": "Ta3Fe7NiPt", "space_group": "P3m1", "property": "electric field gradients and quadrupole couplings", "method": {"name": "r²SCAN", "program": "our DFT code", "known_error": "These runs use our DFT code's usual PAW data, as the ground state did."}, "notes": ["The gradients are for atoms at rest. Vzz is the tensor's principal value of largest size. A coupling is the size of eQVzz/h, for the isotope's tabulated quadrupole moment Q (Stone, IAEA, INDC(NDS)-0833, 2021). A site's number counts its element's sites in the structure's order.", "Spin–orbit coupling is left out, which can move the gradients at and beside Ta and Pt. In our tests it moved some heavy elements' by next to nothing, and Bi's in Bi₂Se₃ by over half.", "We haven't compared a gradient at Pt with measurement, so the known error doesn't cover it.", "The gradients are those of the magnetic state, whose order, uneven filling of the orbitals or slight distortion can give a site a gradient or an asymmetry that the structure's symmetry forbids. Where it makes a site's atoms differ, the largest is given. An NQR line leaves out the hyperfine field of that order, which would split it.", "The remaining notes are on the crystal's structure and ground state.", "r²SCAN puts the magnetic metals Cr, Fe and Co too low in energy beside many of their compounds, so one that has been made can seem unstable, most of all where that element is among its competing phases.", "r²SCAN can give a metal moments that are too large, or that the real one lacks, and can choose the wrong order."], "structure": {"cell": {"a": 4.796, "c": 7.886}, "sites": [["Ta", "1a", 0, 0, 0], ["Ta", "1a", 0, 0, 0.3818], ["Ta", "1b", "1/3", "2/3", 0.5134], ["Fe", "1c", "2/3", "1/3", 0.9451], ["Fe", "3d", 0.4975, 0.5025, 0.1939], ["Fe", "3d", 0.8358, 0.1642, 0.6939], ["Ni", "1c", "2/3", "1/3", 0.4431], ["Pt", "1b", "1/3", "2/3", 0.8826]], "relaxed_in": "r²SCAN", "starting_structure": "a calculated one, made by putting other elements into a structure from the Materials Project or the Crystallography Open Database and relaxing it with the learned potential PET-OMat"}, "values": {"sites": {"Ta1": {"Vzz_1e21_V_per_m2": -1.0, "asymmetry": 0.0, "isotope": "181Ta", "quadrupole_coupling_size_MHz": 76.6, "highest_NQR_line_MHz": 16.4}, "Ta2": {"Vzz_1e21_V_per_m2": -0.79, "asymmetry": 0.0, "isotope": "181Ta", "quadrupole_coupling_size_MHz": 60.3, "highest_NQR_line_MHz": 12.9}, "Ta3": {"Vzz_1e21_V_per_m2": 0.55, "asymmetry": 0.0, "isotope": "181Ta", "quadrupole_coupling_size_MHz": 42.4, "highest_NQR_line_MHz": 9.09}, "Fe1": {"Vzz_1e21_V_per_m2": -5.51, "asymmetry": 0.0}, "Fe2": {"Vzz_1e21_V_per_m2": -4.28, "asymmetry": 0.38}, "Fe3": {"Vzz_1e21_V_per_m2": -3.61, "asymmetry": 0.56}, "Ni": {"Vzz_1e21_V_per_m2": -1.29, "asymmetry": 0.0, "isotope": "61Ni", "quadrupole_coupling_size_MHz": 5.04, "highest_NQR_line_MHz": 2.52}, "Pt": {"Vzz_1e21_V_per_m2": -0.07, "asymmetry": 0.0, "Vzz_axis": "along c (towards a neighbouring Ta)"}}}, "ground_state": {"method": "r²SCAN", "program": "our DFT code", "energy_above_hull_meV_per_atom": 55, "magnetic_order": "antiferromagnetic"}, "notes_on_the_results": {"notes": ["By Löwdin's projections in our DFT code, Pt's d orbitals hold 8.93 electrons, and dxy + dx²−y² − (dxz + dyz)/2 − dz² is 0.00, with z along the axis of Vzz. These counts move charge from anions to cations, so they compare only between sites with like neighbours, and to about 0.03 electron. A positive imbalance makes Vzz more positive, but uneven p orbitals, which aren't counted, often outweigh it.", "The gradient at Pt is what is left of large parts that cancel.", "The gradient at Ni is less sure than the known error says. In our repeats of gradients over 0.3 × 10²¹ V/m² that passed our other checks, our DFT code's and VASP's sizes differed by over a quarter at 17 of 48 sites of Ni, against 4% of the sites of most other elements.", "At Ta1, Ta2, Ta3, Fe1, Fe2, Fe3 and Ni, a coarser mesh of k-points may change the gradient by up to a quarter, or by 0.04 × 10²¹ V/m² where it is small."]}, "run_times": {"this_property": ["Our DFT code, r²SCAN single point with electric field gradients (24 atoms, 676 k-points, spin-polarised): 2.9 min on 16 vCPUs (Intel Xeon).", "Our DFT code, r²SCAN single point with electric field gradients on a coarser k-mesh as a check (24 atoms, 432 k-points, spin-polarised): 4.1 min on 16 vCPUs (Intel Xeon).", "Our DFT code, r²SCAN single point (24 atoms, 432 k-points, spin-polarised): 3.8 min on 16 vCPUs (AMD EPYC).", "Together these used 2.9 vCPU-hours."]}}